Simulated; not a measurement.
{"formula": "Tl2Pb2TeO6", "space_group": "C2/m", "property": "spin–orbit splittings at the band edges", "method": {"name": "r²SCAN with spin–orbit coupling", "program": "dft", "known_error": "In our tests on 11 semiconductors with no atom heavier than tellurium, r²SCAN's split-off energies were typically 5% under the measured ones (in Carrier and Wei, arXiv:cond-mat/0403409), while its gaps are usually too narrow, and its spin splittings have had only one test against measurement (Sakano et al., arXiv:1205.3005)."}, "notes": ["The bands, and so the gap, were made self-consistent with spin–orbit coupling, with no atom moved.", "The crystal has an inversion, which with time reversal keeps every level twofold, so no band's spins are split.", "The remaining notes are on the crystal's structure and ground state.", "The gap in r²SCAN is typically 20 to 30% too narrow, by our tests.", "With spin–orbit coupling a gap in r²SCAN is usually too narrow, so it needn't be nearer the real one than the gap without."], "structure": {"cell": {"a": 6.719, "b": 10.095, "c": 6.424, "beta": 103.22}, "sites": [["Tl", "4g", 0, 0.1779, 0], ["Pb", "4h", 0, 0.334, 0.5], ["Te", "2c", 0, 0, 0.5], ["O", "4i", 0.1482, 0, 0.2729], ["O", "8j", 0.1768, 0.1409, 0.6476]], "relaxed_in": "r²SCAN", "starting_structure": "a calculated one from the Alexandria database"}, "values": {"r²SCAN_gap_without_the_coupling_eV": 2.07, "r²SCAN_gap_with_the_coupling_eV": 1.91, "valence_top_at": "Γ", "conduction_bottom_at": "Γ", "valence_spin_splitting_meV": 0, "valence_spin_splitting_coefficient_α_eV_Å": 0, "conduction_spin_splitting_meV": 0, "conduction_spin_splitting_coefficient_α_eV_Å": 0}, "ground_state": {"method": "r²SCAN", "program": "dft", "energy_above_hull_meV_per_atom": 76, "magnetic_order": "none"}, "notes_on_the_results": {"notes": ["Without the coupling, neither edge is a threefold level that lies clear of the other bands, so no split-off energy is given."]}, "run_times": {"this_property": ["r²SCAN+SOC single point with band energies (11 atoms, 45 k-points, with a search for the band edges over many further k-points): 17 s on 16 vCPUs (Intel Xeon)."]}}